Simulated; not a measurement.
{"material": "amorphous SiO₂/largely crystalline HfO₂ with an oxide layer of 75% Al and 25% Te", "family": "dipole layers between amorphous silica and largely crystalline hafnia", "design": {"dopant": "Al", "codopant": "Te", "share": 25}, "added_cations_1e14_per_cm2": {"Al": 5.44, "Te": 1.81}, "method": "Learned potentials made this structure. NEP89 quenched the two films, and PET-MAD relaxed them, and then, with every mass set to 25 u, melted the middle of the stack at 5000 K, held it at 3200 K for 4.5 ps, cooled it to 1400 K in 9 ps and then to 100 K, and relaxed it. r²SCAN at 500 eV (PAW, Γ point, dipole correction) then relaxed it for up to 12 steps, towards 0.12 eV/Å. Atoms tagged 0 stayed where the potentials put them, and those tagged 2 moved as one body. The undoped stacks' and crystalline oxides' values were calculated beforehand in the DFT code, with the same PAW files. A threshold shift is the vacuum step of a blank, which is the same stack with a layer of HfO₂, less this stack's.", "check_against_measurements": "This method missed its check: for six elements, differences between mean shifts were 0.32 V off, where 0.25 was allowed and predicting no change gives 0.44. That supports a large change's direction, and not its size. The other quantities are unchecked. Measured with Al alone, in other stacks: +40 mV for each 10¹⁴/cm² (Suarez-Segovia et al., IEEE Electron Device Letters), and +0.12 V for 0.56 nm of its oxide (Zheng et al., IEEE Transactions on Electron Devices, 2022). No measured shift was compared for Te.", "limits": "There is no silicon channel, gate metal or fixed charge, and the layer was put at the interface by hand. The potentials have no explicit long-range electrostatics. PET-MAD's energies favour large dipoles more than r²SCAN's do, so it probably exaggerates differences between layers. The slab's free faces can set its gap. The melt's height is fixed by an assumed volume for each oxide, which the added thickness mostly repeats.", "note": "This is one small glass. Its step scatters from glass to glass by 0.6 to 1.2 V, depending on the layer, so only the mean of many is a prediction. A state's shares are as the DFT code divides it among the atoms, and another division would give other shares.", "zero_of_the_shifts": "The blank only adds HfO₂ to HfO₂, which should shift nothing, yet its vacuum step lies 0.26 ± 0.05 V from that of the stack with no layer, for an unknown cause. So the zero of these shifts is unsure by about that much, and those from the blank were mostly more negative than the measured ones. This layer's mean shift is negative from the blank and positive from the stack with no layer, so the calculation doesn't show which way it moves a threshold.", "threshold_shift_of_all_cells_V": {"mean": -0.056, "standard_error": 0.079, "cells": 127, "mean_from_the_stack_with_no_layer": 0.21}, "r2SCAN": {"vacuum_step_hafnia_less_silica_eV": -0.944, "slab_gap_eV": 3.916, "highest_filled_state_shares": {"O": 0.95, "Si": 0.0, "Hf": 0.05, "Al": 0.0, "Te": 0.0}, "lowest_empty_state_shares": {"O": 0.45, "Si": 0.02, "Hf": 0.11, "Al": 0.0, "Te": 0.42}, "threshold_shift_V": -0.751, "largest_force_left_eV_per_angstrom": 0.072, "dopants": {"Al": {"effective_coordination_number": 3.86, "oxygen_bond_angstrom": 1.764, "share_of_its_oxygens_on_Si": 0.35, "share_of_its_oxygens_on_Hf": 0.59}, "Te": {"effective_coordination_number": 3.49, "oxygen_bond_angstrom": 1.948, "share_of_its_oxygens_on_Si": 0.57, "share_of_its_oxygens_on_Hf": 0.43}}, "Si_O_Si_bridges": 42, "oxygens_on_one_Si": 12, "O_O_bonds": 0}, "structure_from_the_learned_potentials": {"cell_angstrom": [10.5, 10.5, 29.0], "elements": "O O O O O Si Si O O O O O O O Si O O Si O O O Si Si Si Si O O Si O O O Si O Si O O O O O O O Si O O O Si O Si O O Si Si O O Si O Si O O Si Si O O O Si O Si O O Si O Si O O O O Hf Hf O Hf Hf O O O O O O O O Hf O O Hf Hf O Hf O Hf Hf O O O Hf O Hf Hf O Hf O Hf O O O O Hf O Hf Hf O Hf O Hf O Hf O O O O O O O O O O O O O O O Hf Hf Hf O O O O O O Al O Al O Te O O Al O Al O O O O Te Al Al", "tags": "000100001100000111100001011101001111100100100110101111101101001110011110211212212211111222212122211111211222112122121222111211122212112221212112111111111111111111111", "positions_angstrom": [[8.595, 2.858, 5.34], [7.49, 2.323, 7.65], [4.572, 2.184, 7.934], [4.984, 6.971, 11.692], [8.938, 7.068, 8.591], [7.246, 3.088, 6.241], [4.482, 1.883, 6.345], [7.182, 4.684, 6.523], [6.32, 2.523, 12.966], [2.953, 2.236, 9.97], [0.291, 10.341, 8.004], [3.583, 8.041, 5.888], [9.866, 8.601, 6.298], [5.073, 6.066, 6.452], [10.054, 2.414, 5.942], [8.803, 2.244, 12.364], [2.306, 6.184, 12.607], [4.223, 2.989, 9.334], [2.084, 10.414, 10.396], [5.875, 2.416, 5.661], [7.478, 7.368, 6.49], [3.532, 6.531, 6.492], [8.811, 2.454, 8.572], [5.549, 8.456, 11.199], [6.568, 6.095, 7.026], [9.037, 3.45, 9.882], [2.433, 7.917, 10.457], [2.746, 2.179, 14.02], [2.935, 6.519, 8.012], [3.775, 4.571, 9.469], [10.207, 0.818, 5.604], [3.209, 9.513, 6.476], [5.535, 5.786, 14.173], [9.457, 8.133, 11.473], [0.601, 2.017, 11.09], [2.862, 1.562, 12.489], [8.928, 1.1, 9.459], [2.65, 5.409, 5.678], [6.499, 6.269, 8.648], [5.509, 2.811, 10.352], [4.184, 0.282, 6.1], [2.167, 3.931, 6.219], [1.28, 5.472, 10.09], [8.343, 9.506, 8.117], [10.048, 2.59, 7.552], [7.642, 7.014, 9.628], [6.642, 4.886, 11.818], [9.527, 10.202, 9.014], [6.736, 8.274, 10.112], [0.786, 3.398, 5.516], [5.38, 5.685, 12.584], [2.11, 1.387, 11.026], [9.762, 9.256, 10.307], [4.504, 9.372, 10.359], [1.925, 7.725, 12.013], [2.064, 4.099, 7.854], [3.033, 9.252, 9.726], [8.901, 8.834, 12.784], [1.741, 9.798, 5.88], [9.766, 2.983, 11.296], [8.673, 8.107, 7.322], [3.147, 9.31, 8.078], [8.533, 6.853, 10.996], [5.956, 9.176, 12.533], [7.733, 1.959, 13.565], [3.262, 2.797, 5.814], [2.335, 5.307, 8.924], [7.391, 0.378, 13.845], [4.41, 4.304, 12.338], [5.765, 3.493, 11.794], [9.832, 1.08, 17.578], [0.245, 10.005, 6.414], [3.878, 2.798, 23.594], [2.517, 5.652, 19.272], [5.285, 5.895, 19.655], [1.436, 2.798, 23.654], [6.233, 1.044, 18.946], [2.586, 4.547, 23.228], [9.086, 8.047, 21.64], [0.442, 9.786, 17.142], [10.497, 6.296, 22.13], [9.126, 9.802, 23.59], [0.274, 6.412, 20.061], [2.239, 0.902, 14.932], [1.158, 8.178, 18.162], [4.485, 1.094, 17.874], [8.31, 2.406, 15.015], [9.126, 2.801, 23.592], [6.684, 2.799, 23.647], [2.584, 1.047, 23.227], [6.365, 1.049, 21.829], [7.961, 6.465, 19.551], [7.832, 4.548, 23.221], [3.964, 4.237, 19.408], [1.436, 9.795, 23.653], [10.499, 2.799, 22.124], [9.088, 1.055, 21.636], [9.334, 1.196, 19.538], [3.236, 0.675, 19.611], [7.203, 0.452, 17.022], [1.719, 3.463, 13.838], [3.624, 7.976, 18.594], [2.585, 8.046, 23.23], [1.961, 0.472, 17.779], [0.608, 4.658, 19.101], [5.247, 6.299, 22.12], [6.361, 4.549, 21.83], [7.832, 8.048, 23.222], [1.021, 5.802, 17.193], [2.569, 7.192, 16.944], [3.838, 1.049, 21.642], [4.468, 9.775, 14.918], [6.685, 6.3, 23.645], [3.878, 9.801, 23.599], [8.482, 8.384, 19.528], [3.836, 8.053, 21.643], [2.047, 7.777, 19.895], [7.835, 1.049, 23.219], [1.114, 1.048, 21.838], [0.0, 9.796, 22.123], [9.4, 4.547, 18.155], [7.62, 4.656, 18.853], [6.583, 8.302, 18.199], [5.248, 2.799, 22.121], [6.588, 4.74, 17.154], [2.6, 2.688, 19.175], [10.483, 2.836, 20.011], [1.112, 4.55, 21.842], [1.438, 6.296, 23.66], [3.881, 6.299, 23.596], [7.691, 10.298, 19.626], [6.686, 9.8, 23.648], [4.628, 6.64, 16.847], [5.251, 2.72, 19.975], [9.083, 4.555, 21.637], [3.834, 4.553, 21.64], [9.126, 6.298, 23.601], [9.069, 8.785, 17.592], [1.113, 8.043, 21.841], [3.013, 2.075, 16.923], [5.247, 9.8, 22.124], [5.013, 4.921, 15.942], [5.043, 10.236, 19.988], [6.363, 8.05, 21.831], [9.626, 10.299, 15.432], [2.213, 9.697, 20.27], [0.35, 7.513, 11.946], [1.311, 3.248, 16.636], [7.422, 9.16, 16.93], [7.234, 8.804, 15.201], [2.795, 9.669, 14.557], [7.743, 2.471, 19.156], [1.063, 4.742, 15.53], [2.798, 5.582, 15.449], [10.119, 9.772, 19.944], [8.575, 9.559, 14.249], [4.036, 3.861, 17.408], [5.972, 9.648, 14.166], [10.38, 4.348, 12.011], [1.878, 8.752, 15.817], [2.435, 8.832, 13.046], [3.896, 2.759, 15.048], [1.797, 4.539, 11.802], [8.664, 1.174, 16.239], [5.232, 7.231, 18.461]]}, "structure_after_r2SCAN": {"cell_angstrom": [10.5, 10.5, 29.0], "elements": "O O O O O Si Si O O O O O O O Si O O Si O O O Si Si Si Si O O Si O O O Si O Si O O O O O O O Si O O O Si O Si O O Si Si O O Si O Si O O Si Si O O O Si O Si O O Si O Si O O O O Hf Hf O Hf Hf O O O O O O O O Hf O O Hf Hf O Hf O Hf Hf O O O Hf O Hf Hf O Hf O Hf O O O O Hf O Hf Hf O Hf O Hf O Hf O O O O O O O O O O O O O O O Hf Hf Hf O O O O O O Al O Al O Te O O Al O Al O O O O Te Al Al", "tags": "000100001100000111100001011101001111100100100110101111101101001110011110211212212211111222212122211111211222112122121222111211122212112221212112111111111111111111111", "positions_angstrom": [[8.595, 2.858, 5.34], [7.49, 2.323, 7.65], [4.572, 2.184, 7.934], [4.875, 7.073, 11.494], [8.938, 7.068, 8.591], [7.246, 3.088, 6.241], [4.482, 1.883, 6.345], [7.182, 4.684, 6.523], [6.189, 2.678, 12.892], [2.875, 2.281, 9.862], [0.291, 10.341, 8.004], [3.583, 8.041, 5.888], [9.866, 8.601, 6.298], [5.073, 6.066, 6.452], [10.054, 2.414, 5.942], [8.697, 2.355, 12.26], [2.285, 6.248, 12.516], [4.183, 3.01, 9.294], [1.992, 10.484, 10.334], [5.875, 2.416, 5.661], [7.478, 7.368, 6.49], [3.532, 6.531, 6.492], [8.811, 2.454, 8.572], [5.505, 8.543, 11.07], [6.568, 6.095, 7.026], [8.976, 3.508, 9.819], [2.36, 7.994, 10.414], [2.609, 2.336, 13.869], [2.935, 6.519, 8.012], [3.776, 4.597, 9.452], [10.207, 0.818, 5.604], [3.209, 9.513, 6.476], [5.351, 5.992, 14.008], [9.408, 8.154, 11.459], [0.524, 2.11, 11.029], [2.794, 1.67, 12.378], [8.938, 1.107, 9.458], [2.65, 5.409, 5.678], [6.499, 6.269, 8.648], [5.458, 2.835, 10.311], [4.184, 0.282, 6.1], [2.167, 3.931, 6.219], [1.234, 5.542, 10.022], [8.343, 9.506, 8.117], [10.048, 2.59, 7.552], [7.609, 7.059, 9.601], [6.536, 5.011, 11.704], [9.527, 10.202, 9.014], [6.691, 8.351, 9.983], [0.786, 3.398, 5.516], [5.253, 5.818, 12.428], [2.024, 1.47, 10.933], [9.759, 9.258, 10.296], [4.442, 9.501, 10.318], [1.844, 7.776, 11.957], [2.064, 4.099, 7.854], [2.969, 9.326, 9.707], [8.887, 8.894, 12.754], [1.741, 9.798, 5.88], [9.702, 3.086, 11.238], [8.673, 8.107, 7.322], [3.147, 9.31, 8.078], [8.429, 6.916, 11.001], [5.954, 9.202, 12.42], [7.602, 2.111, 13.436], [3.262, 2.797, 5.814], [2.335, 5.307, 8.924], [7.249, 0.529, 13.672], [4.307, 4.424, 12.211], [5.667, 3.619, 11.7], [9.56, 1.312, 17.392], [0.245, 10.005, 6.414], [3.514, 3.063, 23.343], [2.184, 5.928, 18.748], [4.918, 6.183, 19.455], [1.072, 3.062, 23.403], [5.903, 1.283, 18.715], [2.222, 4.811, 22.978], [8.722, 8.311, 21.389], [0.174, 10.011, 16.97], [10.133, 6.561, 21.879], [8.763, 10.066, 23.339], [-0.003, 6.616, 19.818], [2.035, 1.105, 14.794], [0.827, 8.394, 17.973], [4.164, 1.353, 17.652], [8.137, 2.608, 14.87], [8.762, 3.066, 23.342], [6.321, 3.063, 23.396], [2.221, 1.311, 22.977], [6.002, 1.314, 21.578], [7.633, 6.711, 19.325], [7.468, 4.813, 22.97], [3.635, 4.514, 19.166], [1.072, 10.06, 23.402], [10.135, 3.063, 21.873], [8.724, 1.32, 21.385], [8.99, 1.456, 19.313], [2.894, 0.941, 19.382], [6.924, 0.672, 16.792], [1.567, 3.601, 13.665], [3.312, 8.26, 18.397], [2.221, 8.31, 22.979], [1.659, 0.736, 17.589], [0.284, 4.882, 18.791], [4.883, 6.564, 21.869], [5.998, 4.814, 21.579], [7.468, 8.312, 22.971], [0.513, 6.109, 16.841], [2.239, 7.352, 16.803], [3.474, 1.314, 21.391], [4.286, 10.037, 14.676], [6.322, 6.564, 23.394], [3.515, 10.066, 23.348], [8.154, 8.635, 19.304], [3.473, 8.317, 21.392], [1.743, 8.064, 19.687], [7.471, 1.314, 22.968], [0.75, 1.312, 21.587], [-0.363, 10.061, 21.872], [9.057, 4.77, 17.913], [7.308, 4.899, 18.66], [6.258, 8.559, 17.994], [4.884, 3.063, 21.87], [6.292, 5.004, 16.964], [2.252, 2.985, 18.948], [10.132, 3.099, 19.762], [0.748, 4.814, 21.592], [1.074, 6.561, 23.41], [3.517, 6.564, 23.346], [7.347, 10.542, 19.399], [6.322, 10.064, 23.397], [4.308, 6.878, 16.651], [4.9, 2.987, 19.729], [8.719, 4.819, 21.386], [3.47, 4.817, 21.389], [8.763, 6.562, 23.35], [8.765, 9.024, 17.389], [0.75, 8.308, 21.59], [2.706, 2.342, 16.729], [4.883, 10.064, 21.873], [4.736, 5.157, 15.761], [4.689, 10.49, 19.751], [5.999, 8.314, 21.58], [9.419, 10.508, 15.264], [1.856, 9.975, 20.05], [0.279, 7.474, 11.9], [0.995, 3.552, 16.48], [7.129, 9.385, 16.741], [7.021, 8.977, 15.034], [2.6, 9.855, 14.435], [7.398, 2.71, 18.913], [0.722, 4.98, 15.301], [2.474, 5.768, 15.31], [9.789, 10.028, 19.703], [8.393, 9.695, 14.117], [3.776, 4.082, 17.201], [5.801, 9.826, 13.985], [10.301, 4.46, 11.918], [1.652, 8.984, 15.679], [2.284, 8.936, 12.959], [3.717, 2.965, 14.891], [1.723, 4.605, 11.741], [8.42, 1.363, 16.065], [4.898, 7.505, 18.246]]}, "run_times": ["melt and quench of 2 cells with the learned potential PET-MAD, 64 runs (165 atoms): 1,908 to 4,987 s each on 4 vCPUs (AMD EPYC, Intel Xeon).", "r²SCAN relaxation, 128 runs (165 atoms): 108 to 736 s each on 16 vCPUs (AMD EPYC, Intel Xeon).", "HSE06 single point, 4 runs (165 atoms): 373 to 729 s each on 16 vCPUs (AMD EPYC, Intel Xeon)."]}